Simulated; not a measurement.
{"title": "an adsorbed Ag atom taking Br from the terrace, and leaving as AgBr, on Ag(111) with 1 Br on the cell's terrace", "sort": "a metal adatom's uptake of a ligand, and its desorption", "process": "chemical etching, by neutral molecules or atoms in a vacuum, with no ions, light or solvent", "equation": "*Ag + *Br → AgBr(g)", "notation": "A star marks an atom or group that is bound to the metal, and (g) one molecule in the gas. The adatom is written with every ligand that touches it, whether or not that also touches the terrace.", "surface": "Ag(111), with one Ag adatom as *Ag, and 1 further Br on the terrace in each cell (0.9 per nm²). A learned potential relaxed 132 arrangements, and DFT 2 of the lowest that have just those ligands on the adatom, a further Br near it and a whole terrace. The lowest that kept those ligands and the terrace in DFT is used, and another form may be lower.", "series": [{"series": "A metal's adatom takes a ligand from the terrace and desorbs (the element that it takes: Br; the atoms of that element that it already has: 0; its other ligands, which are O atoms: 0; the atoms of that element on the cell's terrace: 1)", "what_changes": "the metal and its face", "here": "Ag on Ag(111)"}, {"series": "A metal's adatom takes a ligand from the terrace and desorbs (the metal and its face: Ag on Ag(111); the atoms of that element that it already has: 0; its other ligands, which are O atoms: 0; the atoms of that element on the cell's terrace: 1)", "what_changes": "the element that it takes", "here": "Br"}, {"series": "A metal's adatom takes a ligand from the terrace and desorbs (the metal and its face: Ag on Ag(111); the element that it takes: Br; its other ligands, which are O atoms: 0; the atoms of that element on the cell's terrace: 1)", "what_changes": "the atoms of that element that it already has", "here": 0}], "method": {"slab": "The slab was cut from the bulk crystal, with 4 atomic layers. The lowest 2 are held at the bulk's places. For this record DFT relaxed all but the 32 held atoms of the slab's 66 (Ag₆₅Br), in a periodic cell of 11.53 by 11.53 Å at 120° (1.15 nm²) that is 22.5 Å high.", "dft": "Plane-wave PAW DFT, with a cutoff of 510 eV (around which the plane waves fade out), a 4×4 mesh of k-points shifted from Γ by 0.5 and 0.5 of a step, Gaussian smearing of 0.2 eV and a dipole correction. Each gas is one molecule in a box, at the same cutoff. Structures were converged on r²SCAN+rVV10's own forces, to 0.03 eV/Å unless a doubt says otherwise, by our optimiser, in which a learned potential only chooses the next point. Each energy is then a single point with a search for lower electronic states, magnetic ones included. The values in rev-vdW-DF2 and RPBE are such single points on r²SCAN+rVV10's structures, and not those methods' own minima or saddles. RPBE has no dispersion term, so can put a state that dispersion binds, as it does a large adsorbed molecule, far too high.", "search": "Paths were searched with the potential PET-MAD (PET-MAD-S 1.6, learned from r²SCAN without spin), with D3(BJ) added. From 2 choices of reacting atoms it relaxed 95 poses with the bonds half made, tried to climb from 2 of them to saddles, and drove the bonds from 10 other starts, and found 10 paths, repeats included. The choices were of these sorts: with Br pulled along the terrace; with Br pulled off the terrace. 3 of the lowest paths were then tried in DFT. The record gives the lowest, preferring those without side reactions. Each saddle has a negative curvature in DFT, and was followed down on both sides. A lower path, or another reaction altogether, may exist. Beside those counts, a second search from 22 new starts, with another learned potential, offered DFT one further path.", "zero_point_terms": "They are harmonic, from the vibrations of 8 atoms at and around the reacting bonds, with all the others held.", "warnings": "The optimiser's points go through the program's interface for dynamics, which can warn of a trajectory's energy whenever the search jumps to an unrelated structure. A real change of electronic state at a given structure shows against its single point, and is then listed as a doubt."}, "known_errors": ["This sort of step hasn't been checked against measurements. In a related check of 14 measured bonds of H, O, Cl and I atoms to metals, r²SCAN+rVV10 overbound by a mean 12% (28% in the four with a halogen), where RPBE erred by 5%.", "In 25 such steps whose site and path were searched again, from other seeds and harder, the barrier moved by a mean 0.09 eV (16%). It fell by 0.1 to 0.2 eV in four, and rose by 0.1 to 0.5 eV in six. ", "Energies are electronic ones, extrapolated to no smearing, with no zero-point, thermal or entropy terms and no spin–orbit coupling. They hold for this slab and coverage, and the slab's size wasn't varied for this case.", "The adatom stands for one that a step edge, an ion or earlier etching has supplied, and the cost of making it isn't included. Real metals often etch through a thicker reacted layer, or as dimers and trimers, which weren't calculated."], "reacting_bonds": {"mechanism_searched": "The adatom binds one more Br, which may also stay bound to the terrace. The path ends at the adsorbed AgBr, if that has a minimum, and the desorption is then given only as an energy.", "bonds_to_form": ["Ag65–Br66"], "bonds_free_to_break_or_stay": ["Ag52–Br66", "Ag53–Br66", "Ag49–Br66"]}, "outcome": "One saddle was found on the path. The step's largest rise is from the path's end to the products apart. The barrier's saddle is that of the approach across the terrace, with the new bond's atoms still 3.6 Å apart. At the path's end the new ligand is on 2 terrace atoms.", "values": [{"quantity": "barrier", "definition": "The energy of the saddle less that of the surface before the step.", "eV": {"r²SCAN+rVV10": 0.06, "rev-vdW-DF2": 0.06, "RPBE": 0.04}, "agreement": "The slab's 2 methods with dispersion span 0.00 eV.", "zero_point_term_to_add_eV": {"r²SCAN+rVV10": 0.0}}, {"quantity": "reverse barrier", "definition": "The energy of the saddle less that of the path's end.", "eV": {"r²SCAN+rVV10": 0.07, "rev-vdW-DF2": 0.05, "RPBE": 0.04}, "agreement": "The slab's 2 methods with dispersion span 0.02 eV.", "zero_point_term_to_add_eV": {"r²SCAN+rVV10": 0.0}}, {"quantity": "largest rise", "definition": "Each method's own largest rise from one state to a later one, between the reactants and the products, among the states that it calculated. In r²SCAN+rVV10 it's from the path's end to the products apart.", "eV": {"r²SCAN+rVV10": 2.5, "rev-vdW-DF2": 2.06, "RPBE": 1.11}, "agreement": "The slab's 2 methods with dispersion span 0.44 eV, or 18% of r²SCAN+rVV10's value.", "zero_point_term_to_add_eV": {"r²SCAN+rVV10": -0.01}}, {"quantity": "reaction energy", "definition": "The energy of the products apart less that of the surface before the step. It's negative where the step releases energy. The surface after was relaxed from this path's end, and may not be in its lowest form.", "eV": {"r²SCAN+rVV10": 2.49, "rev-vdW-DF2": 2.06, "RPBE": 1.11}, "agreement": "The slab's 2 methods with dispersion agree on the sign, and span 0.43 eV, or 17% of r²SCAN+rVV10's value. RPBE, without dispersion, has the same sign as r²SCAN+rVV10.", "zero_point_term_to_add_eV": {"r²SCAN+rVV10": -0.02}}, {"quantity": "reaction energy before anything leaves", "definition": "The energy of the path's end less that of the surface before the step. The path's end may not be the adsorbed product's lowest form.", "eV": {"r²SCAN+rVV10": -0.01, "rev-vdW-DF2": 0.01, "RPBE": 0.01}, "agreement": "The slab's 2 methods with dispersion lie on both sides of zero, and span 0.02 eV.", "zero_point_term_to_add_eV": {"r²SCAN+rVV10": 0.0}}, {"quantity": "desorption energy of what leaves", "definition": "The energy of the products apart less that of the path's end. It includes the surface's relaxation afterwards, and no barrier to it was searched for. The path's end may not be the adsorbed product's lowest form.", "eV": {"r²SCAN+rVV10": 2.5, "rev-vdW-DF2": 2.06, "RPBE": 1.1}, "agreement": "The slab's 2 methods with dispersion agree on the sign, and span 0.44 eV, or 18% of r²SCAN+rVV10's value. RPBE, without dispersion, has the same sign as r²SCAN+rVV10.", "zero_point_term_to_add_eV": {"r²SCAN+rVV10": -0.01}}], "rate_constants": {"about": "log₁₀ of rates in s⁻¹ over one saddle at one site, by harmonic transition-state theory. Each takes its method's energies, and r²SCAN+rVV10's quantum vibrations of the atoms that the zero-point terms cover, with those under 50 cm⁻¹ raised to that. The spread is that of the methods with dispersion. It isn't the whole error, since tunnelling, other paths, anharmonic motion and the other atoms' entropy are left out. None is given where a barrier is too low for the theory, or from a molecule that the method binds by under 3kT. They haven't been checked against measurements, and aren't rates of growth or etching.", "tables": [{"of": "From the surface before the step over the saddle. The products lie above this saddle, so the whole step can be far slower.", "rates": [{"celsius": 25, "log10_per_second": {"r²SCAN+rVV10": 11.2, "rev-vdW-DF2": 11.2, "RPBE": 11.5}, "spread_in_decades": 0.0}, {"celsius": 250, "log10_per_second": {"r²SCAN+rVV10": 11.6, "rev-vdW-DF2": 11.7, "RPBE": 11.8}, "spread_in_decades": 0.1}, {"celsius": 600, "log10_per_second": {"r²SCAN+rVV10": 11.9, "rev-vdW-DF2": 11.9, "RPBE": 12.0}, "spread_in_decades": 0.0}]}, {"of": "Backwards from the path's end over the saddle.", "rates": [{"celsius": 25, "log10_per_second": {"r²SCAN+rVV10": 11.0, "rev-vdW-DF2": 11.3, "RPBE": 11.6}, "spread_in_decades": 0.3}, {"celsius": 250, "log10_per_second": {"r²SCAN+rVV10": 11.5, "rev-vdW-DF2": 11.7, "RPBE": 11.8}, "spread_in_decades": 0.2}, {"celsius": 600, "log10_per_second": {"r²SCAN+rVV10": 11.8, "rev-vdW-DF2": 11.9, "RPBE": 12.0}, "spread_in_decades": 0.1}]}]}, "notes": ["A separate search found no form of the adsorbed product that lies more than 0.05 eV below the path's end in r²SCAN+rVV10."], "states": {"about": "All of these are r²SCAN+rVV10's, unless a key names another method. An atom's number is its place in the cell, and a bonded neighbour is any atom within about 1.3 times the sum of the covalent radii, which at a saddle can be a mere contact. Energies count from the surface before the step, with any arriving gas far away. An imaginary wavenumber is from DFT's curvature along a direction that the optimiser's model gave, so its size is a lower limit. Where a molecule has no bound empty level, its LUMO is a state of its box. A d band's centre is taken from 10 eV below the Fermi level to 5 eV above. The dipole is the whole cell's, and is positive where its positive end is on top.", "in_order": [{"state": "the surface before the step", "is": "a minimum", "energy_eV": 0.0, "lengths_Å": {"Ag65–Br66": 4.41, "Ag52–Br66": 2.76, "Ag53–Br66": 2.76, "Ag49–Br66": 2.75}, "bonded_neighbours_Å": {"Ag49": "Br66 2.75, 9 Ag at 2.83 to 3.00", "Ag52": "Br66 2.76, 9 Ag at 2.85 to 3.00", "Ag53": "Br66 2.76, 9 Ag at 2.83 to 3.00", "Ag65": "Ag55 2.71, Ag56 2.71, Ag51 2.72", "Br66": "Ag49 2.75, Ag53 2.76, Ag52 2.76"}, "bader_charges_e": {"Ag49": 0.1, "Ag52": 0.1, "Ag53": 0.1, "Ag65": 0.05, "Br66": -0.49}, "work_function_eV": 4.52, "d_band_centres_from_the_fermi_level_eV": {"Ag49": -4.45, "Ag52": -4.42, "Ag53": -4.45, "Ag65": -3.99}, "dipole_e_Å": 0.01}, {"state": "the path's start", "is": "a minimum", "energy_eV": 0.0, "lengths_Å": {"Ag65–Br66": 4.41, "Ag52–Br66": 2.77, "Ag53–Br66": 2.76, "Ag49–Br66": 2.74}}, {"state": "the saddle", "is": "a saddle", "energy_eV": 0.06, "lengths_Å": {"Ag65–Br66": 3.57, "Ag52–Br66": 2.7, "Ag53–Br66": 2.72, "Ag49–Br66": 3.28}, "angles_deg": {"Ag52–Br66–Ag65": 73, "Ag53–Br66–Ag65": 98, "Ag49–Br66–Ag65": 131}, "imaginary_wavenumber_per_cm": 39, "bonded_neighbours_Å": {"Ag49": "9 Ag at 2.86 to 2.94", "Ag52": "Br66 2.70, 9 Ag at 2.83 to 3.02", "Ag53": "Br66 2.72, 9 Ag at 2.84 to 3.02", "Ag65": "Ag56 2.69, Ag51 2.72, Ag55 2.75", "Br66": "Ag52 2.70, Ag53 2.72"}, "bader_charges_e": {"Ag49": 0.05, "Ag52": 0.11, "Ag53": 0.1, "Ag65": 0.09, "Br66": -0.51}, "work_function_eV": 4.57, "dipole_e_Å": -0.03}, {"state": "the path's end", "is": "a minimum", "energy_eV": -0.01, "lengths_Å": {"Ag65–Br66": 2.79, "Ag52–Br66": 2.81, "Ag53–Br66": 2.91, "Ag49–Br66": 3.99}, "bonded_neighbours_Å": {"Ag49": "9 Ag at 2.86 to 2.91", "Ag52": "Br66 2.81, 9 Ag at 2.86 to 2.98", "Ag53": "9 Ag at 2.86 to 2.95, Br66 2.91", "Ag65": "Ag56 2.69, Ag51 2.74, Ag55 2.75, Br66 2.79", "Br66": "Ag65 2.79, Ag52 2.81, Ag53 2.91"}, "bader_charges_e": {"Ag49": 0.0, "Ag52": 0.1, "Ag53": 0.08, "Ag65": 0.17, "Br66": -0.5}, "work_function_eV": 4.57, "dipole_e_Å": -0.03}, {"state": "the surface after the step", "is": "a minimum", "bonded_neighbours_Å": {"Ag49": "9 Ag at 2.88 to 2.88", "Ag52": "9 Ag at 2.87 to 2.89", "Ag53": "9 Ag at 2.87 to 2.89"}, "bader_charges_e": {"Ag49": -0.02, "Ag52": -0.02, "Ag53": -0.02}, "work_function_eV": 4.51, "dipole_e_Å": 0.0}, {"state": "the leaving gas", "is": "a molecule of AgBr", "lengths_Å": {"Ag65–Br66": 2.4}, "bonded_neighbours_Å": {"Ag65": "Br66 2.40", "Br66": "Ag65 2.40"}, "bader_charges_e": {"Ag65": 0.48, "Br66": -0.48}, "homo_lumo_gap_eV": {"r²SCAN+rVV10": 2.68}}]}, "structures": {"about": "Positions in Å of the reacting groups and the atoms that hold them, with the vacuum along +z. The minima and saddles are r²SCAN+rVV10's. The slab is periodic in its plane, so two bonded atoms may be printed a cell apart.", "the path's start": "Ag49 -0.06 6.69 13.07; Ag51 2.86 1.63 13.03; Ag52 1.44 4.09 13.08; Ag53 2.93 6.70 13.06; Ag55 5.79 1.66 13.05; Ag56 4.35 4.18 13.01; Ag65 4.31 2.52 15.16; Br66 1.43 5.86 15.22", "the saddle": "Ag49 -0.02 6.67 13.07; Ag51 2.86 1.62 13.03; Ag52 1.41 4.10 13.06; Ag53 2.91 6.72 13.06; Ag55 5.76 1.66 13.09; Ag56 4.35 4.20 12.98; Ag65 4.23 2.62 15.16; Br66 2.05 5.45 15.31", "the path's end": "Ag49 -0.03 6.67 13.04; Ag51 2.87 1.62 13.01; Ag52 1.40 4.14 13.07; Ag53 2.88 6.69 13.09; Ag55 5.77 1.65 13.10; Ag56 4.37 4.21 12.93; Ag65 4.23 2.68 15.14; Br66 2.68 4.97 15.43"}, "run_times": ["search for an adatom's site with the learned potential PET-MAD and D3(BJ), 2 runs (66 atoms): 173 to 227 s each on 16 vCPUs (AMD EPYC, Intel Xeon).", "r²SCAN+rVV10 relaxation, with the learned potential PET-MAD choosing the steps, 6 runs (64 to 66 atoms): 83 to 644 s each on 16 vCPUs (AMD EPYC, AMD EPYC 9755, Intel Xeon).", "r²SCAN+rVV10 single point, with a search for lower electronic states, 9 runs (64 to 66 atoms): 530 to 2,243 s each on 16 vCPUs (AMD EPYC, AMD EPYC 9755, Intel Xeon).", "r²SCAN+rVV10 relaxations of a molecule in the DFT code, from several shapes and spins (2 atoms): 797 s on 8 vCPUs (Intel Xeon).", "search for the step's paths with the learned potential PET-MAD and D3(BJ) (66 atoms): 341 s on 16 vCPUs (AMD EPYC).", "starts for a second search with the learned potential PET-MAD and D3(BJ) (66 atoms): 192 s on 8 vCPUs (AMD EPYC).", "searches for saddles and their ends with a learned potential, and not DFT (66 atoms): 18 s on one shared H100.", "single points on a second search's paths with the learned potential PET-MAD and D3(BJ) (66 atoms): 26 s on 4 vCPUs (AMD EPYC).", "r²SCAN+rVV10 search for saddles and their ends in the DFT code, with the learned potential PET-MAD choosing the steps (66 atoms): 1,486 s on 16 vCPUs (AMD EPYC).", "r²SCAN+rVV10 relaxation of a molecule in the DFT code, with the learned potential PET-MAD choosing the steps, 2 runs (2 atoms): 47 s each on 8 vCPUs (Intel Xeon).", "r²SCAN+rVV10 single point of a molecule in the DFT code, with a search for lower electronic states, 2 runs (2 atoms): 61 to 63 s each on 8 vCPUs (Intel Xeon).", "rev-vdW-DF2 single point of a molecule in the DFT code, with a search for lower electronic states (2 atoms): 41 s on 8 vCPUs (Intel Xeon).", "RPBE single point of a molecule in the DFT code, with a search for lower electronic states (2 atoms): 23 s on 8 vCPUs (Intel Xeon).", "rev-vdW-DF2 single point, with a search for lower electronic states, 2 runs (66 atoms): 328 to 1,310 s each on 16 vCPUs (AMD EPYC, Intel Xeon).", "RPBE single point, with a search for lower electronic states, 2 runs (66 atoms): 375 to 634 s each on 16 vCPUs (Intel Xeon).", "rev-vdW-DF2 single points on 3 structures in the DFT code, with a search for lower electronic states (66 atoms): 1,226 s on 16 vCPUs (Intel Xeon).", "RPBE single points on 3 structures in the DFT code, with a search for lower electronic states (66 atoms): 1,091 s on 16 vCPUs (AMD EPYC).", "r²SCAN+rVV10 force constants by finite differences in the DFT code, 4 runs (64 to 66 atoms): 2,164 to 3,111 s each on 16 vCPUs (AMD EPYC, Intel Xeon).", "r²SCAN+rVV10 force constants by finite differences in the DFT code (2 atoms): 35 s on 8 vCPUs (Intel Xeon)."]}